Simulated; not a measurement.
{"material": "Cu(001) on Ta-ended Ta₂B(001) (CuAl₂ structure)", "family": "metal films on borides", "design": {"metal": "Cu(001)", "substrate": "Ta2B(001):Ta"}, "interface": "Cu(001) on Ta-ended Ta₂B(001) (CuAl₂ structure)", "metal_structure": "fcc", "model": "A clean film on a clean face, at 0 K. It is strained to a common cell with at least six of its atoms to a layer, and never to a smaller one or a multiple of that, even where the two lattices match, so it usually meets the face at many different sites. The work of adhesion is the work to part them, or twice the metal's surface energy if that is less. The contact angle follows from it by the Young–Dupré equation.", "method": "r²SCAN+rVV10 with PAW at 450 eV, in the DFT code. The learned potential PET-MAD searched for the face's reconstruction and the film's placing, and DFT relaxed the lowest that it found, with the ceramic's lower half held and the film's outer layers rigid. There is no dipole correction. Each material's crystal and surface energy, and an insulator's band edges, were calculated once beforehand, and aren't among this design's timed runs.", "check_against_measurements": {"summary": "The work of adhesion was compared with published wetting, mostly read at second hand (Samsonov 1973, Passerone 2006 and 2007, and others). Nearly all is of liquid drops, whose works were divided by 0.78, the median ratio of the liquids' measured tensions to the calculated surface energies. On 18 pairs, changes were 1.21 J/m² off, against 1.36 for predicting none. All 18 were calculated to wet fully, though 13 were measured at over 90°, perhaps on oxidised faces. Each value is then twice the metal's surface energy, whatever the substrate. With one disputed pair, Cu on TiB₂, the method is no better than predicting no change. The height is unchecked. Those pairs are all on TiB₂, ZrB₂ and HfB₂, so the other borides are unchecked, as are films of Sb, Bi and compounds.", "properties": {"work of adhesion": {"bar": "missed, with an error in a change of 1.21 J/m² where at most 0.45 was allowed, and 55% of signs right where 80% were needed", "least_change_taken_as_resolved": "1.3 J/m²"}}}, "warnings": ["This face's ending names its highest atoms, or an ionic crystal's highest cation, which needn't make up its whole outer plane."], "caution": "Some of these results are doubtful; see the notes after them.", "work_of_adhesion_J_per_m2": 4.04, "work_to_part_J_per_m2": 4.3, "work_to_part_before_sides_relax_J_per_m2": 4.63, "work_to_part_by_PET_MAD_J_per_m2": 3.69, "given_back_as_sides_relax_J_per_m2": {"film": 0.28, "ceramic": 0.05}, "contact_angle_degrees": 0, "metal_surface_energy_J_per_m2": 2.02, "ceramic_surface_energy_mean_of_both_faces_J_per_m2": 3.34, "first_layer_above_highest_ceramic_atom_angstrom": 2.1, "first_layer_to_nearest_ceramic_atom": {"Cu–Ta": {"least_angstrom": 2.6, "mean_angstrom": 2.67, "film_atoms": 21, "film_atoms_near_the_least": 21, "near_means_within_angstrom": 0.35}, "Cu–B": {"least_angstrom": 2.75, "mean_angstrom": 3.69, "film_atoms": 21, "film_atoms_near_the_least": 1, "near_means_within_angstrom": 0.35}}, "in_the_top_angstrom_of_a_cell_of_the_bare_face": "4 Ta", "area_angstrom2": 133.4, "film_principal_strains": [0.0571, -0.0521], "angle_as_laid_between_film_shortest_in_plane_bond_and_face_shortest_repeat_degrees": 26.6, "k_mesh": [5, 1, 1], "crystals": ["Ta₂B is indexed in I4/mcm, with a = 5.775 Å, c = 4.853 Å, as DFT relaxed it. It started from the Crystallography Open Database's entry 1511330, which PET-MAD relaxed first."], "structure_relaxed_by_PET_MAD": {"cell_angstrom": [[5.775, 0.0, 0.0], [0.0, 23.101, 0.0], [0.0, 0.0, 26.563]], "elements": ["Ta", "Ta", "Ta", "Ta", "Ta", "Ta", "Ta", "Ta", "Ta", "Ta", "Ta", "Ta", "Ta", "Ta", "Ta", "Ta", "B", "B", "B", "B", "B", "B", "B", "B", "Ta", "Ta", "Ta", "Ta", "Ta", "Ta", "Ta", "Ta", "Ta", "Ta", "Ta", "Ta", "Ta", "Ta", "Ta", "Ta", "B", "B", "B", "B", "B", "B", "B", "B", "Ta", "Ta", "Ta", "Ta", "Ta", "Ta", "Ta", "Ta", "Ta", "Ta", "Ta", "Ta", "Ta", "Ta", "Ta", "Ta", "B", "B", "B", "B", "B", "B", "B", "B", "Ta", "Ta", "Ta", "Ta", "Ta", "Ta", "Ta", "Ta", "Ta", "Ta", "Ta", "Ta", "Ta", "Ta", "Ta", "Ta", "B", "B", "B", "B", "B", "B", "B", "B", "Cu", "Cu", "Cu", "Cu", "Cu", "Cu", "Cu", "Cu", "Cu", "Cu", "Cu", "Cu", "Cu", "Cu", "Cu", "Cu", "Cu", "Cu", "Cu", "Cu", "Cu", "Cu", "Cu", "Cu", "Cu", "Cu", "Cu", "Cu", "Cu", "Cu", "Cu", "Cu", "Cu", "Cu", "Cu", "Cu", "Cu", "Cu", "Cu", "Cu", "Cu", "Cu", "Cu", "Cu", "Cu", "Cu", "Cu", "Cu", "Cu", "Cu", "Cu", "Cu", "Cu", "Cu", "Cu", "Cu", "Cu", "Cu", "Cu", "Cu", "Cu", "Cu", "Cu", "Cu", "Cu", "Cu", "Cu", "Cu", "Cu", "Cu", "Cu", "Cu", "Cu", "Cu", "Cu", "Cu", "Cu", "Cu", "Cu", "Cu", "Cu", "Cu", "Cu", "Cu"], "positions_angstrom": [[4.71, 21.144, 13.459], [4.862, 3.92, 13.429], [4.856, 9.702, 13.448], [4.8, 15.427, 13.468], [0.915, 19.173, 13.446], [0.909, 1.856, 13.427], [1.064, 7.734, 13.459], [0.976, 13.453, 13.467], [1.729, 22.081, 13.462], [1.968, 4.927, 13.489], [1.954, 10.648, 13.448], [1.844, 16.345, 13.465], [3.826, 18.226, 13.448], [3.806, 0.848, 13.489], [4.047, 6.795, 13.463], [3.931, 12.532, 13.466], [2.824, 20.176, 12.266], [2.887, 2.886, 12.305], [2.952, 8.696, 12.264], [2.889, 14.437, 12.276], [-0.059, 23.069, 12.162], [0.058, 5.805, 12.162], [0.03, 11.568, 12.181], [-0.028, 17.305, 12.175], [1.901, 18.28, 11.016], [1.908, 0.971, 11.036], [1.971, 6.769, 11.027], [1.938, 12.533, 11.021], [4.771, 19.238, 11.027], [4.782, 1.92, 11.05], [4.838, 7.724, 11.01], [4.807, 13.482, 11.02], [3.802, 22.108, 11.027], [3.866, 4.804, 11.035], [3.874, 10.596, 11.017], [3.835, 16.343, 11.02], [0.938, 21.153, 11.01], [0.992, 3.855, 11.051], [1.004, 9.639, 11.028], [0.97, 15.394, 11.02], [-0.024, -0.008, 9.907], [0.024, 5.781, 9.907], [0.015, 11.557, 9.875], [-0.013, 17.316, 9.88], [2.868, 20.199, 9.821], [2.887, 2.886, 9.852], [2.906, 8.675, 9.822], [2.888, 14.436, 9.812], [4.812, 21.176, 8.572], [4.812, 3.85, 8.572], [4.812, 9.626, 8.572], [4.812, 15.401, 8.572], [0.963, 19.25, 8.572], [0.963, 1.925, 8.572], [0.963, 7.7, 8.572], [0.963, 13.475, 8.572], [1.925, 22.138, 8.572], [1.925, 4.812, 8.572], [1.925, 10.588, 8.572], [1.925, 16.363, 8.572], [3.85, 18.288, 8.572], [3.85, 0.963, 8.572], [3.85, 6.738, 8.572], [3.85, 12.513, 8.572], [2.888, 20.214, 7.351], [2.888, 2.888, 7.351], [2.888, 8.663, 7.351], [2.888, 14.438, 7.351], [5.775, -0.0, 7.35], [5.775, 5.775, 7.35], [5.775, 11.55, 7.35], [5.775, 17.325, 7.35], [1.92, 18.293, 6.147], [1.92, 0.968, 6.147], [1.92, 6.743, 6.147], [1.92, 12.518, 6.147], [4.807, 19.246, 6.148], [4.807, 1.92, 6.148], [4.807, 7.695, 6.148], [4.807, 13.47, 6.148], [3.855, 22.133, 6.148], [3.855, 4.808, 6.148], [3.855, 10.583, 6.148], [3.855, 16.358, 6.148], [0.967, 21.18, 6.148], [0.967, 3.854, 6.148], [0.967, 9.63, 6.148], [0.967, 15.405, 6.148], [5.775, 23.1, 5.5], [5.775, 5.774, 5.5], [5.775, 11.55, 5.5], [5.775, 17.325, 5.5], [2.887, 20.213, 5.5], [2.887, 2.888, 5.5], [2.887, 8.663, 5.5], [2.887, 14.438, 5.5], [2.887, 2.889, 15.098], [0.751, 3.77, 15.505], [5.015, 1.992, 15.507], [2.681, 7.226, 15.662], [0.434, 6.157, 15.546], [4.01, 5.058, 15.637], [1.394, 9.404, 15.672], [4.97, 8.305, 15.649], [2.372, 12.753, 15.653], [0.135, 11.611, 15.455], [3.645, 10.591, 15.636], [3.408, 16.121, 15.654], [1.088, 15.025, 15.664], [4.691, 13.85, 15.664], [2.136, 18.283, 15.633], [-0.13, 17.262, 15.461], [3.101, 21.654, 15.661], [0.813, 20.568, 15.649], [4.385, 19.472, 15.671], [1.764, 23.821, 15.637], [5.351, 22.71, 15.547], [4.013, 3.31, 17.403], [1.769, 2.467, 17.406], [-0.228, 1.151, 17.572], [4.615, 6.72, 17.462], [2.449, 5.517, 17.423], [0.237, 4.625, 17.571], [3.298, 8.927, 17.43], [1.084, 7.771, 17.477], [4.213, 12.222, 17.456], [1.967, 11.118, 17.46], [-0.258, 10.04, 17.434], [5.121, 15.567, 17.447], [2.891, 14.438, 17.425], [0.662, 13.308, 17.447], [3.816, 17.758, 17.458], [1.569, 16.655, 17.457], [4.698, 21.106, 17.478], [2.484, 19.948, 17.43], [0.264, 18.837, 17.436], [3.332, 23.367, 17.42], [1.168, 22.154, 17.464], [2.204, 3.988, 19.283], [0.004, 2.888, 19.283], [3.579, 1.788, 19.283], [3.029, 7.289, 19.283], [0.829, 6.188, 19.283], [4.404, 5.088, 19.283], [1.654, 9.489, 19.283], [5.229, 8.389, 19.283], [2.479, 12.789, 19.283], [0.279, 11.689, 19.283], [3.854, 10.589, 19.283], [3.304, 16.089, 19.283], [1.104, 14.989, 19.283], [4.679, 13.889, 19.283], [1.929, 18.289, 19.283], [-0.271, 17.189, 19.283], [2.754, 21.589, 19.283], [0.554, 20.489, 19.283], [4.129, 19.389, 19.283], [1.379, 23.789, 19.283], [4.954, 22.689, 19.283], [3.992, 3.438, 21.063], [1.791, 2.338, 21.063], [-0.409, 1.238, 21.063], [4.816, 6.738, 21.063], [2.616, 5.638, 21.063], [0.416, 4.538, 21.063], [3.442, 8.939, 21.063], [1.241, 7.839, 21.063], [4.266, 12.239, 21.063], [2.066, 11.139, 21.063], [-0.134, 10.039, 21.063], [5.092, 15.539, 21.063], [2.891, 14.439, 21.063], [0.691, 13.339, 21.063], [3.716, 17.739, 21.063], [1.516, 16.639, 21.063], [4.542, 21.039, 21.063], [2.341, 19.939, 21.063], [0.141, 18.839, 21.063], [3.166, 23.239, 21.063], [0.966, 22.139, 21.063]]}, "structure_relaxed_by_DFT": {"cell_angstrom": [[5.775, 0.0, 0.0], [0.0, 23.101, 0.0], [0.0, 0.0, 26.563]], "elements": ["Ta", "Ta", "Ta", "Ta", "Ta", "Ta", "Ta", "Ta", "Ta", "Ta", "Ta", "Ta", "Ta", "Ta", "Ta", "Ta", "B", "B", "B", "B", "B", "B", "B", "B", "Ta", "Ta", "Ta", "Ta", "Ta", "Ta", "Ta", "Ta", "Ta", "Ta", "Ta", "Ta", "Ta", "Ta", "Ta", "Ta", "B", "B", "B", "B", "B", "B", "B", "B", "Ta", "Ta", "Ta", "Ta", "Ta", "Ta", "Ta", "Ta", "Ta", "Ta", "Ta", "Ta", "Ta", "Ta", "Ta", "Ta", "B", "B", "B", "B", "B", "B", "B", "B", "Ta", "Ta", "Ta", "Ta", "Ta", "Ta", "Ta", "Ta", "Ta", "Ta", "Ta", "Ta", "Ta", "Ta", "Ta", "Ta", "B", "B", "B", "B", "B", "B", "B", "B", "Cu", "Cu", "Cu", "Cu", "Cu", "Cu", "Cu", "Cu", "Cu", "Cu", "Cu", "Cu", "Cu", "Cu", "Cu", "Cu", "Cu", "Cu", "Cu", "Cu", "Cu", "Cu", "Cu", "Cu", "Cu", "Cu", "Cu", "Cu", "Cu", "Cu", "Cu", "Cu", "Cu", "Cu", "Cu", "Cu", "Cu", "Cu", "Cu", "Cu", "Cu", "Cu", "Cu", "Cu", "Cu", "Cu", "Cu", "Cu", "Cu", "Cu", "Cu", "Cu", "Cu", "Cu", "Cu", "Cu", "Cu", "Cu", "Cu", "Cu", "Cu", "Cu", "Cu", "Cu", "Cu", "Cu", "Cu", "Cu", "Cu", "Cu", "Cu", "Cu", "Cu", "Cu", "Cu", "Cu", "Cu", "Cu", "Cu", "Cu", "Cu", "Cu", "Cu", "Cu"], "positions_angstrom": [[4.748, 21.134, 13.398], [4.866, 3.904, 13.385], [4.867, 9.697, 13.394], [4.817, 15.416, 13.408], [0.912, 19.181, 13.394], [0.91, 1.872, 13.385], [1.028, 7.742, 13.398], [0.96, 13.461, 13.408], [1.765, 22.1, 13.409], [1.961, 4.919, 13.437], [1.955, 10.649, 13.399], [1.86, 16.359, 13.411], [3.821, 18.229, 13.399], [3.814, 0.857, 13.437], [4.011, 6.776, 13.409], [3.918, 12.517, 13.411], [2.833, 20.184, 12.264], [2.888, 2.888, 12.331], [2.943, 8.693, 12.264], [2.888, 14.438, 12.272], [-0.051, 23.075, 12.149], [0.052, 5.801, 12.148], [0.028, 11.568, 12.152], [-0.027, 17.309, 12.153], [1.918, 18.278, 10.979], [1.926, 0.966, 10.995], [1.976, 6.755, 10.986], [1.952, 12.525, 10.982], [4.783, 19.25, 10.984], [4.789, 1.936, 11.01], [4.844, 7.73, 10.97], [4.816, 13.493, 10.978], [3.801, 22.122, 10.986], [3.85, 4.809, 10.995], [3.857, 10.598, 10.979], [3.824, 16.352, 10.982], [0.932, 21.146, 10.971], [0.987, 3.839, 11.01], [0.993, 9.626, 10.984], [0.96, 15.384, 10.979], [-0.019, -0.002, 9.877], [0.02, 5.777, 9.878], [0.012, 11.557, 9.847], [-0.012, 17.319, 9.846], [2.873, 20.205, 9.773], [2.888, 2.888, 9.772], [2.903, 8.672, 9.773], [2.888, 14.438, 9.764], [4.812, 21.176, 8.572], [4.812, 3.85, 8.572], [4.812, 9.626, 8.572], [4.812, 15.401, 8.572], [0.963, 19.25, 8.572], [0.963, 1.925, 8.572], [0.963, 7.7, 8.572], [0.963, 13.475, 8.572], [1.925, 22.138, 8.572], [1.925, 4.812, 8.572], [1.925, 10.588, 8.572], [1.925, 16.363, 8.572], [3.85, 18.288, 8.572], [3.85, 0.963, 8.572], [3.85, 6.738, 8.572], [3.85, 12.513, 8.572], [2.888, 20.214, 7.351], [2.888, 2.888, 7.351], [2.888, 8.663, 7.351], [2.888, 14.438, 7.351], [5.775, -0.0, 7.35], [5.775, 5.775, 7.35], [5.775, 11.55, 7.35], [5.775, 17.325, 7.35], [1.92, 18.293, 6.147], [1.92, 0.968, 6.147], [1.92, 6.743, 6.147], [1.92, 12.518, 6.147], [4.807, 19.246, 6.148], [4.807, 1.92, 6.148], [4.807, 7.695, 6.148], [4.807, 13.47, 6.148], [3.855, 22.133, 6.148], [3.855, 4.808, 6.148], [3.855, 10.583, 6.148], [3.855, 16.358, 6.148], [0.967, 21.18, 6.148], [0.967, 3.854, 6.148], [0.967, 9.63, 6.148], [0.967, 15.405, 6.148], [5.775, 23.1, 5.5], [5.775, 5.774, 5.5], [5.775, 11.55, 5.5], [5.775, 17.325, 5.5], [2.887, 20.213, 5.5], [2.887, 2.888, 5.5], [2.887, 8.663, 5.5], [2.887, 14.438, 5.5], [2.888, 2.889, 15.079], [0.747, 3.777, 15.458], [5.028, 1.997, 15.458], [2.696, 7.236, 15.611], [0.468, 6.177, 15.514], [4.048, 5.063, 15.591], [1.409, 9.402, 15.618], [4.985, 8.311, 15.586], [2.376, 12.76, 15.594], [0.143, 11.622, 15.431], [3.651, 10.597, 15.578], [3.402, 16.117, 15.594], [1.088, 15.024, 15.602], [4.691, 13.853, 15.602], [2.127, 18.281, 15.578], [-0.139, 17.255, 15.43], [3.082, 21.642, 15.61], [0.794, 20.566, 15.586], [4.37, 19.476, 15.618], [1.731, 23.815, 15.591], [5.312, 22.7, 15.513], [4.017, 3.318, 17.356], [1.764, 2.459, 17.356], [-0.247, 1.149, 17.519], [4.635, 6.734, 17.412], [2.466, 5.533, 17.377], [0.252, 4.628, 17.519], [3.315, 8.932, 17.382], [1.1, 7.784, 17.434], [4.218, 12.224, 17.403], [1.972, 11.121, 17.404], [-0.248, 10.034, 17.387], [5.116, 15.565, 17.395], [2.89, 14.439, 17.375], [0.663, 13.312, 17.395], [3.808, 17.756, 17.404], [1.562, 16.654, 17.403], [4.68, 21.094, 17.433], [2.465, 19.946, 17.382], [0.252, 18.844, 17.387], [3.314, 23.346, 17.376], [1.146, 22.144, 17.412], [2.203, 3.989, 19.217], [0.002, 2.889, 19.217], [3.578, 1.789, 19.217], [3.028, 7.289, 19.217], [0.828, 6.189, 19.217], [4.403, 5.089, 19.217], [1.652, 9.489, 19.217], [5.228, 8.389, 19.217], [2.478, 12.789, 19.217], [0.278, 11.689, 19.217], [3.853, 10.589, 19.217], [3.303, 16.089, 19.217], [1.102, 14.989, 19.217], [4.678, 13.889, 19.217], [1.928, 18.289, 19.217], [-0.272, 17.189, 19.217], [2.753, 21.589, 19.217], [0.552, 20.489, 19.217], [4.128, 19.389, 19.217], [1.378, 23.789, 19.217], [4.953, 22.689, 19.217], [3.99, 3.439, 20.997], [1.79, 2.339, 20.997], [-0.41, 1.239, 20.997], [4.815, 6.739, 20.997], [2.615, 5.639, 20.997], [0.415, 4.539, 20.997], [3.44, 8.939, 20.997], [1.24, 7.839, 20.997], [4.265, 12.239, 20.997], [2.065, 11.139, 20.997], [-0.135, 10.039, 20.997], [5.09, 15.539, 20.997], [2.89, 14.439, 20.997], [0.69, 13.339, 20.997], [3.715, 17.739, 20.997], [1.515, 16.639, 20.997], [4.54, 21.039, 20.997], [2.34, 19.939, 20.997], [0.14, 18.839, 20.997], [3.165, 23.239, 20.997], [0.965, 22.139, 20.997]]}, "work_of_adhesion_is_capped": "The calculated work to part is larger than the metal's own work of cohesion, so the work of adhesion is the latter. The work to part is the interface's, and a margin of under about 0.1 J/m² doesn't settle which would break first.", "notes_on_the_results": {"warnings": ["The first layer's atoms have moved sideways against one another by 0.5 Å in rms, so that layer has turned or rearranged under the rest of the film, and the results are for that structure. In PET-MAD this placing takes 3.69 J/m² to part, against a median of 3.65 for all 16.", "Relaxed from where they part, the two sides would give 4.45 J/m². The work to part is less, since a side lies lower when it's relaxed as it was first made."]}, "run_times": ["search of a film's placings with PET-MAD (180 atoms): 187 s on 16 vCPUs (AMD EPYC).", "r²SCAN+rVV10 relaxation of a slab, 5 runs (84 to 180 atoms): 50 to 957 s each on 16 vCPUs (AMD EPYC)."]}